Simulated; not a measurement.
{"formula": "Ta6Nb3Au", "space_group": "P2_1/m", "property": "relaxed structure and formation energy", "method": {"name": "r²SCAN", "program": "our DFT code", "known_error": "On alloys and other crystals with few anions or none in our tests, it missed measured formation enthalpies by 0.05 eV per atom and volumes by 1.5% on average. Its competing phases and elements may have used any of our builds. Put on one zero, their energies agreed within 0.13 meV per atom in nine of ten, but about one magnetic run in fifty ended in another state."}, "notes": ["A learned potential took the relaxation's first steps, and DFT finished it. No distortion of lower symmetry was looked for, except any that an order of spins or orbitals brings, so the crystal may be unstable against one.", "The values with spin–orbit coupling rest on a further run, with no atom moved. All the others leave it out. In our tests on six compounds, our DFT code and VASP differed by 0.01 eV per atom on average in the coupling's effect on the formation energy.", "The hull is built from a list of measured and predicted phases of these elements, in the same method. Most of those were relaxed by a learned potential and then loosely by DFT, which in a few left the potential's cell as it was.", "In our tests the cohesive energies of 22 transition metals missed by 0.4 eV per atom on average, and a compound carries its elements' errors in proportion.", "The states at the Fermi level are averaged over about 0.1 eV.", "A label such as Ta1 counts that element's sites, in the structure's order.", "The formation energy is relative to bcc Ta, bcc Nb and fcc Au.", "Our list of phases has no other structure of this formula, so none was compared."], "values": {"formation_energy_eV_per_atom": -0.041, "energy_above_hull_meV_per_atom": 25, "cohesive_energy_eV_per_atom": 7.09, "band_gap_eV": 0.0, "states_at_fermi_level_per_eV_per_atom": 0.85, "unenhanced_sommerfeld_coefficient_mJ_per_K2_per_mol_of_atoms": 2.01, "density_g_per_cm3": 14.5, "volume_Å3_per_atom": 17.88, "magnetic_order": "none", "formation_energy_with_spin_orbit_eV_per_atom": -0.054, "band_gap_with_spin_orbit_eV": 0.0, "states_at_fermi_level_with_spin_orbit_per_eV_per_atom": 0.88, "dimensions_of_bonding": 3, "is_polar": false, "nearest_neighbours_Å": {"Ta–Ta": 2.75, "Ta–Au": 2.77, "Ta–Nb": 2.79}, "neighbours": {"Ta1": "7 Nb at 2.81 to 2.91 Å and 7 Ta (1 at 2.86 and 6 at 3.20 to 3.35 Å)", "Ta2 and Ta5": "4 Nb at 2.81 to 2.93 Å, 3 Au at 2.84 to 2.99 Å and 7 Ta at 2.84 to 3.41 Å", "Ta3": "8 Ta at 2.75 to 2.91 Å, 2 Au at 3.20 Å and 4 Nb (1 at 3.23, 1 at 3.24 and 2 at 3.32 Å)", "Ta4": "9 Ta at 2.75 to 3.41 Å, 1 Au at 2.77 Å and 4 Nb (1 at 2.80, 2 at 2.83 and 1 at 2.84 Å)", "Ta6": "5 Nb at 2.79 to 2.86 Å, 1 Au at 2.81 Å and 8 Ta at 2.91 to 3.41 Å", "Nb1": "8 Ta at 2.79 to 2.91 Å, 1 Au at 3.18 Å and 5 Nb (2 at 3.31, 1 at 3.32 and 2 at 3.35 Å)", "Nb2": "11 Ta at 2.80 to 3.32 Å and 3 Nb (2 at 3.31 and 1 at 3.32 Å)", "Nb3": "9 Ta at 2.81 to 3.24 Å, 1 Au at 3.17 Å and 4 Nb (2 at 3.32 and 2 at 3.35 Å)", "Au": "10 Ta at 2.77 to 3.20 Å and 2 Nb at 3.17 and 3.18 Å"}, "shortest_distances_of_other_pairs_Å": {"Au–Au": 3.63}, "lowest_mixture_of_other_formulas": [{"formula": "TaNb12Au3", "space_group": "Pmmm", "share_of_atoms": 0.4, "formation_energy_eV_per_atom": -0.121, "structure_is_by_analogy": true}, {"formula": "Ta", "space_group": "P-42_1m", "share_of_atoms": 0.375, "formation_energy_eV_per_atom": -0.01, "lies_below_the_elements_reference": true, "structure_is_from": "the Materials Project"}, {"formula": "Ta8Au", "space_group": "I4/mmm", "share_of_atoms": 0.225, "formation_energy_eV_per_atom": -0.062, "structure_is_from": "Alexandria"}], "energy_above_that_mixture_meV_per_atom": 25}, "structure": {"cell": {"a": 8.006, "b": 4.728, "c": 9.895, "beta": 107.27}, "sites": [["Ta", "2e", 0.042, 0.25, 0.3945], ["Ta", "2e", 0.2562, 0.25, 0.9991], ["Ta", "2e", 0.3458, 0.25, 0.2996], ["Ta", "2e", 0.4483, 0.25, 0.591], ["Ta", "2e", 0.6463, 0.25, 0.1944], ["Ta", "2e", 0.8677, 0.25, 0.8013], ["Nb", "2e", 0.1599, 0.25, 0.7021], ["Nb", "2e", 0.7471, 0.25, 0.4988], ["Nb", "2e", 0.9454, 0.25, 0.0971], ["Au", "2e", 0.5614, 0.25, 0.8839]], "relaxed_in": "r²SCAN", "before_relaxation": {"source": "a calculated one from the Alexandria database", "space_group": "P2_1/m", "cell": {"a": 8.054, "b": 4.753, "c": 9.925, "beta": 107.15}, "sites": [["Ta", "2e", 0.0427, 0.25, 0.3951], ["Ta", "2e", 0.2555, 0.25, 0.9988], ["Ta", "2e", 0.3459, 0.25, 0.2996], ["Ta", "2e", 0.4482, 0.25, 0.5908], ["Ta", "2e", 0.6473, 0.25, 0.1952], ["Ta", "2e", 0.8668, 0.25, 0.8009], ["Nb", "2e", 0.1591, 0.25, 0.702], ["Nb", "2e", 0.7476, 0.25, 0.4981], ["Nb", "2e", 0.9461, 0.25, 0.0974], ["Au", "2e", 0.5605, 0.25, 0.8849]]}}, "notes_on_the_results": {"notes": ["No lower state came from starting with parallel or opposed spins."]}, "run_times": {"relaxation_and_ground_state": ["The learned potential PET-MAD, first guess at the structure, which DFT may not use (20 atoms): 14 s on 4 vCPUs (AMD EPYC).", "Our DFT code, r²SCAN single point (20 atoms, 32 k-points, spin-polarised): 87 s on 4 vCPUs (Intel Xeon).", "Our DFT code, r²SCAN single point, 20 runs (20 atoms): from 13 s to 79 s (both of those: 96 k-points, spin-polarised, light settings) on 16 vCPUs, summing to 12 min.", "Our DFT code, r²SCAN relaxation (20 atoms, 120 k-points, 6 steps): 22 s on 16 vCPUs (AMD EPYC).", "Our DFT code, r²SCAN single point with band energies (20 atoms, 140 k-points, bands at 193 k-points): 19 s on 16 vCPUs (AMD EPYC).", "Our DFT code, r²SCAN single point with density of states (20 atoms, 48 k-points, 384-point k-mesh for the density of states): 25 s on 16 vCPUs (Intel Xeon).", "Our DFT code, r²SCAN+SOC single point with density of states (20 atoms, 48 k-points, 384-point k-mesh for the density of states): 51 s on 16 vCPUs (AMD EPYC).", "Together these used 4.0 vCPU-hours."]}}